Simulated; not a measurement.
{"formula": "Ag3(SeO4)F", "space_group": "P-43m", "property": "spin–orbit splittings at the band edges", "method": {"name": "r²SCAN with spin–orbit coupling", "program": "dft", "known_error": "In our tests on 11 semiconductors with no atom heavier than tellurium, r²SCAN's split-off energies were typically 5% under the measured ones (in Carrier and Wei, arXiv:cond-mat/0403409), while its gaps are usually too narrow, and its spin splittings have had only one test against measurement (Sakano et al., arXiv:1205.3005)."}, "notes": ["The bands, and so the gap, were made self-consistent with spin–orbit coupling, with no atom moved.", "The remaining notes are on the crystal's structure and ground state.", "r²SCAN puts Cu's and Ag's filled d levels too high, so such a compound's gap is typically 0.8 to 1.5 eV too narrow, and can close."], "structure": {"cell": {"a": 5.101}, "sites": [["Ag", "3c", 0, 0.5, 0.5], ["Se", "1a", 0, 0, 0], ["O", "4e", 0.1874, 0.1874, 0.1874], ["F", "1b", 0.5, 0.5, 0.5]], "relaxed_in": "r²SCAN", "starting_structure": "a calculated one, made by putting other elements into a structure from the Materials Project or the Crystallography Open Database and relaxing it with the learned potential PET-OMat"}, "values": {"r²SCAN_gap_without_the_coupling_eV": 0.67, "r²SCAN_gap_with_the_coupling_eV": 0.64, "valence_top_at": "M", "conduction_bottom_at": "Γ", "valence_spin_splitting_meV": 0, "valence_spin_splitting_coefficient_α_eV_Å": "under 0.05", "conduction_spin_splitting_meV": 0, "conduction_spin_splitting_coefficient_α_eV_Å": "under 0.05"}, "ground_state": {"method": "r²SCAN", "program": "dft", "energy_above_hull_meV_per_atom": 18, "magnetic_order": "none"}, "notes_on_the_results": {"notes": ["Without the coupling, the valence edge at M has three levels within 174 meV. With it, the second pair of levels there lies 143 meV lower than the first, and the third 189 meV lower. The closest fit to one threefold level has a split-off energy of 58 meV. That doesn't count as a value, since the fit misses one of the levels by 8.9 meV.", "Without the coupling, the conduction edge isn't a threefold level that lies clear of the other bands, so it gets no split-off energy.", "Spins at the valence edge: the band's two branches lie within 1 meV of each other. Near M they have no splitting that is linear in k, or one with a coefficient under 0.05 eV Å. The fit gives about 0.037, which is too small to be resolved here.", "Spins at the conduction edge: the band's two branches lie within 1 meV of each other. Near Γ they have no splitting that is linear in k, or one with a coefficient under 0.05 eV Å."]}, "run_times": {"this_property": ["r²SCAN+SOC single point with band energies (9 atoms, 108 k-points, with a search for the band edges over many further k-points): 12 s on 16 vCPUs (AMD EPYC)."]}}